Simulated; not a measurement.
{"formula": "AgCuHg2F8", "space_group": "P-1", "property": "magnetic ground state among collinear orders", "method": {"name": "r²SCAN", "program": "dft", "known_error": "On insulators without a U in our tests, it told rightly whether a magnet has a net moment or is an antiferromagnet in 124 of 135, missed measured ordered moments by 0.4 μB on average, and gave an order to 9 of 22 that really have none. Its competing phases and elements may have used any of our builds. Put on one zero, their energies agreed within 0.13 meV per atom in nine of ten, but about one magnetic run in fifty ended in another state."}, "notes": ["The moments are spins alone, and a site's is that within a sphere whose radius is about 0.4 of its atom's shortest bond.", "A label such as F3 counts that element's sites, in the structure's order.", "The values with spin–orbit coupling rest on a further run, with no atom moved and the spins started along c. All the others leave it out."], "caution": "Some of these results are doubtful; see the notes after them.", "structure": {"cell": {"a": 4.113, "b": 5.443, "c": 7.419, "alpha": 88.56, "beta": 88.9, "gamma": 85.85}, "sites": [["Ag", "1a", 0, 0, 0], ["Cu", "1b", 0, 0, 0.5], ["Hg", "2i", 0.4174, 0.4912, 0.2573], ["F", "2i", 0.096, 0.3454, 0.7459], ["F", "2i", 0.1211, 0.1201, 0.2669], ["F", "2i", 0.362, 0.7676, 0.5062], ["F", "2i", 0.4053, 0.7531, 0.9875]], "relaxed_in": "r²SCAN", "starting_structure": "a calculated one from the Alexandria database"}, "values": {"magnetic_order": "ferrimagnetic", "kind_of_order_is_decided_in_this_method": true, "net_moment_μB_per_formula_unit": 0.0, "site_moments_μB": {"Ag": 0.54, "Cu": -0.71, "F3": -0.05, "F4": 0.1}, "with_spin_orbit": {"sizes_of_spin_moments_μB": {"Ag": 0.54, "Cu": 0.71}}, "without_it_on_the_same_k_points": {"sizes_of_spin_moments_μB": {"Ag": 0.54, "Cu": 0.71}}, "list_of_orders": [{"order": "spins opposed in all of the Ag–Cu pairs at 3.71 Å, none of the Ag–Ag pairs at 4.11 Å, all at 5.44 Å and all at 6.58 Å", "energy_meV_per_magnetic_atom": -0.1}, {"order": "the ground state's order (spins opposed in all of the Ag–Cu pairs at 3.71 Å, none of the Ag–Ag pairs at 4.11 Å, none at 5.44 Å and none at 6.58 Å)", "energy_meV_per_magnetic_atom": 0}, {"order": "spins opposed in all of the Ag–Cu pairs at 3.71 Å, half of the Ag–Ag pairs at 4.11 Å, half at 5.44 Å and all at 6.58 Å", "energy_meV_per_magnetic_atom": 0.1}]}, "ground_state": {"method": "r²SCAN", "program": "dft", "energy_above_hull_meV_per_atom": 35}, "notes_on_the_results": {"notes": ["By their coarse meshes of k-points, the list's energies can be several meV off.", "The lowest orders that were compared lie within 1 meV per magnetic atom of each other, so in this method the crystal would order only below about 10 K, if at all, unless other pairs of spins couple more strongly.", "Spins are opposed in all of the Ag–Cu pairs at 3.71 Å and in none of the Ag–Ag pairs at 4.11 Å.", "No state is clearly lower than this one, of those found from 15 collinear starts. The list's distances and energies, per Ag or Cu atom, are from rougher runs with fewer k-points, on the structure relaxed from parallel spins. With the two compared states relaxed and with the full k-points, the lowest of them lies 0.1 meV per Ag or Cu atom below this state, which is too little to count. Some spins of a parallel start turned over by themselves, so there is no relaxed parallel state to compare with. The list leaves out further states, from +0.2 up.", "Without a U, the gap in r²SCAN of a compound with moments on an open d shell can be several times too narrow."]}}